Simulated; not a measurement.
{"property": "hyperfine couplings of a paramagnetic defect, as ESR and ENDOR would see them", "host": "4H-SiC", "formula": "SiC", "defect": "Cl on a site of C next to vanadium (V, which isn't a vacancy) on a site of Si", "symbol": "Cl_C–V_Si", "charge": 0, "spin_S": "1", "lies_on": "the quasi-cubic site of C and the quasi-cubic site of Si", "method": "Every coupling is calculated by DFT, and not measured, in the plane-wave PAW program VASP 6.6.1 (a patched build), with the tensors as in Szász, Hornos, Marsman and Gali (Phys. Rev. B 88, 075202). Each is under its method's name: the screened hybrid HSE06; DD-PBE0, an unscreened hybrid with a share of 1/ε∞ = 0.151 of exact exchange (with ε∞ from r²SCAN in our DFT code); the meta-GGA r²SCAN; or the GGA PBEsol. With less exact exchange a trapped carrier tends to spread further. The cell has 160 sites, on r²SCAN's lattice from our DFT code, with the Γ point alone, a cutoff of 400 eV and the PAW files C, Cl_GW, Si_GW and V_pv. The starting structure and the spin came from an earlier search over sites, shapes and spins, in r²SCAN and HSE06 in our DFT code. HSE06 relaxed it at that spin, aiming at forces under 0.05 eV/Å. Each method was then made self-consistent at that one structure and spin, from HSE06's orbitals. To show the one k-point's error, which is probably smaller in the hybrids, PBEsol was also run on a 2×2×2 Monkhorst–Pack mesh. The contact term includes VASP's perturbative term for the core's polarisation at C and V, which VASP finds with a GGA's potential in every method. It leaves out the frozen core's polarisation at Cl and Si. No zero-field splitting is given, since this method can't give one for spins on heavier atoms or on separate anions. The calculation is scalar-relativistic, with no spin–orbit coupling, and so has no g shift and no orbital term. It has no vibrations either. Nuclear spins, moments and abundances are from EasySpin's table, after Stone (IAEA INDC(NDS)-0658 and 0650). For V the quadrupole moment is from Stone's later table (INDC(NDS)-0833).", "lab_check": "For transition-metal guests' own nuclei, the method missed its check against 28 measured couplings: HSE06's median error in a coupling's size was 39%, with 8 within 30%. DD-PBE0's was 39%, r²SCAN's 51% and PBEsol's 48%. Even the 16 d³ and d⁵ ions of V to Fe, which have little orbital moment, were all too small in size in HSE06, by 30 to 57%. The 5 d⁷ and d⁸ ions of Co, Ni and Cu, whose orbital term is left out, were all too large, by 15 to 216%. For nuclei other than transition-metal guests' own, the method passed its check against 73 measured couplings of 45 centres: HSE06's median error in a coupling's size was 7%, with 65 within 30%. DD-PBE0's was 7%, r²SCAN's 10% and PBEsol's 19%. HSE06's median error in 16 measured quadrupole couplings' sizes was 8%, and 58 of 71 centres had the point group of their source's model. Signs weren't checked, and many of the measured values were read from abstracts or from others' tables. Another 8 measured centres have no finished calculation.", "known_error": "In tests in HSE06 on a few centres, the largest coupling of the atom with the most spin changed by up to 7% in a cell twice as large (5 centres, in SiC, AlN, Si₃N₄ and HfO₂), by up to 3% with a higher cutoff and finer grids (9 centres), and by under 1% when relaxed further (10). In the first two of those tests, weaker couplings changed by up to 11% and 6%. All of those were at the Γ point. For five more centres in smaller cells of InGaZnO₄, In₂O₃ and ZnO, three of them at a mean-value point, the higher cutoff and finer grids changed none by over 4%. In narrower gaps the spin reaches further, and the errors are larger: for Se⁺ in Si, in PBEsol, 512 sites on a mesh changed the nearest Si's coupling by about 20%, and a weaker one by over a factor of two. Each PAW file was tested on a few small radicals or free ions, against all-electron X2C in PySCF in the same functional, with the coupling's operator by our own code. Each isotope below has VASP's error in a for the worst test with s-like spin, and for the worst with pure p or d spin, whose a comes from polarisation alone, where there was such a test. Those errors are percentages of the all-electron HSE06 value, and a positive one lies on the side away from zero. With p or d spin, much of r²SCAN's and PBEsol's difference from HSE06 in a is this error in the core's treatment, so b and the atoms' spins compare the functionals more fairly. The field gradients weren't tested in that way. Quadrupole couplings of B, Zn, Ga, Ge and In may be somewhat off. Searching 61 defects again, with three times the random moves, found a lower state at 7 of their 183 stable charges (4%).", "definitions": "Couplings are for H = S·A·I, with the state's whole spin S, and include the sign of the isotope's magnetic moment. The isotropic part a is the contact term. The axial part b is half of the dipolar principal value of largest size, so an axial tensor has a + 2b along its axis and a − b across it. At g = 2, 28.0 MHz splits a line by 1 mT. Vzz is the electric field gradient's principal value of largest size, and η is |Vxx − Vyy|/|Vzz|. In the methods other than HSE06, b and Vzz are from the principal values whose axes lie nearest to HSE06's. An atom's spin is the net spin, in electrons, of all the space that is nearer to it than to any other atom, so a vacancy's is shared among its neighbours. The parts by angular momentum are those within its PAW sphere, which misses much of a diffuse orbital and can take in some of a neighbour's. Places are in Å from the defect's middle. They and the axes are in the Cartesian frame of the primitive cell below. A small v is a vacancy.", "notes": ["Another state, with S = 2, was relaxed too, and in HSE06 lies 0.11 eV above this one.", "Spin lies in the d shell of V. Except in high-spin d⁵ and octahedral d³, the missing orbital term can change its couplings by up to a factor of three, or even their sign."], "structure_in_HSE06": {"in_words": "One V lies 0.59 Å from a 4-fold site of Si, with 4 C at 1.98 to 2.46 Å and 1 Cl at 2.35 Å. One Cl lies on a 4-fold site of C, with 3 Si at 2.23 to 2.67 Å and 1 V at 2.35 Å. Those two atoms are 2.35 Å apart. Of the host's other atoms, these have drawn together: Si–Si from 3.08 to 2.46 Å and Si–Si from 3.08 to 2.44 Å.", "atoms_as_element_x_y_z_spin": ["V 0.00 0.00 -1.18 1.82", "Cl 0.00 0.00 1.18 0.03", "C 0.00 -1.97 -1.29 0.00", "C -1.71 0.98 -1.29 0.00", "C 1.72 0.99 -1.29 0.00", "Si -1.79 -1.04 2.01 0.01", "Si 0.00 2.08 2.01 0.01", "C 0.00 0.00 -3.63 0.02", "Si 2.16 -1.25 2.14 0.00"]}, "spin_on_all_atoms_by_element": {"HSE06": {"C": 0.05, "Cl": 0.03, "Si": 0.1, "V": 1.82}, "DD-PBE0": {"C": 0.08, "Cl": 0.04, "Si": 0.12, "V": 1.76}, "r²SCAN": {"C": 0.08, "Cl": 0.04, "Si": 0.13, "V": 1.75}, "PBEsol": {"C": 0.15, "Cl": 0.05, "Si": 0.19, "V": 1.6}, "PBEsol on the mesh": {"C": 0.16, "Cl": 0.05, "Si": 0.19, "V": 1.6}}, "isotopes": {"⁵¹V": {"I": "7/2", "γ/2π_MHz/T": 11.213, "Q_barn": -0.052, "natural_abundance_percent": 99.75, "tests_on_radicals": {"with pure d spin": {"all_electron_a_in_HSE06_MHz": -278, "VASP's_error_percent": {"HSE06": 1, "PBEsol": 5}}}}, "³⁵Cl": {"I": "3/2", "γ/2π_MHz/T": 4.177, "Q_barn": -0.0817, "natural_abundance_percent": 75.78, "tests_on_radicals": {"with s-like spin": {"all_electron_a_in_HSE06_MHz": 75.1, "VASP's_error_percent": {"HSE06": 2, "r²SCAN": -10, "PBEsol": 9}}, "with pure p spin": {"all_electron_a_in_HSE06_MHz": -17.0, "VASP's_error_percent": {"HSE06": -28, "r²SCAN": 82, "PBEsol": -97}}, "VASP's_error_in_b_in_HSE06_percent": 0}}, "²⁹Si": {"I": "1/2", "γ/2π_MHz/T": -8.465, "natural_abundance_percent": 4.6832, "tests_on_radicals": {"with s-like spin": {"all_electron_a_in_HSE06_MHz": -416, "VASP's_error_percent": {"HSE06": 1, "r²SCAN": -5, "PBEsol": 2}}, "with pure p spin": {"all_electron_a_in_HSE06_MHz": -145, "VASP's_error_percent": {"HSE06": 3, "r²SCAN": -15, "PBEsol": 8}}, "VASP's_error_in_b_in_HSE06_percent": -1}}, "¹³C": {"I": "1/2", "γ/2π_MHz/T": 10.708, "natural_abundance_percent": 1.07, "tests_on_radicals": {"with s-like spin": {"all_electron_a_in_HSE06_MHz": 288, "VASP's_error_percent": {"HSE06": 1, "r²SCAN": 9, "PBEsol": 5}}, "with pure p spin": {"all_electron_a_in_HSE06_MHz": 83.2, "VASP's_error_percent": {"HSE06": 5, "r²SCAN": 40, "PBEsol": 19}}, "VASP's_error_in_b_in_HSE06_percent": 3}}}, "about_the_shells": "No symmetry was imposed on the runs. The approximate point group has those of the crystal's operations that keep the nearby atoms within 0.07 Å (0.2 Å in a flexible network, if its bonds match), and the main spins and their couplings within 15%, in HSE06 or on a mesh if one was run. Spins and tensors are averaged over it, since the supercell and its k-point often have less symmetry than the defect. Where they split like nuclei by more than that, the group found is too low. A shell is the nuclei of one element that lie about as far from the defect's middle and whose principal values match within about 5% of the largest, by symmetry or by chance. Its values are their mean, and its place, neighbours and axis are those of one of them. Only the defect's own atoms, those with the most spin and the most strongly coupled are given, and none that lies nearly as close to the defect's image in the next cell. The values are for one frozen structure, whose spin can be gathered on fewer atoms than ESR finds. A real centre that hops or tunnels between like distortions shows their average, and one on another of the host's sites may differ.", "approximate_point_group": "Cs", "shells": [{"nucleus": "⁵¹V", "count": 1, "role": "the defect's own and the one with the most spin in HSE06", "place_Å": "0.00 0.00 -1.17", "neighbours": "4 C at 1.98 to 2.46 Å and 1 Cl at 2.35 Å", "spin_on_each_atom": {"HSE06": 1.821, "DD-PBE0": 1.759, "r²SCAN": 1.747, "PBEsol": 1.604, "PBEsol on the mesh": 1.605}, "spin_in_its_sphere_in_HSE06": {"s": 0.014, "p": 0.005, "d": 1.75}, "isotropic_a_MHz": {"HSE06": -104, "DD-PBE0": -99.4, "PBEsol": -94.2, "PBEsol on the mesh": -94.6}, "core's_part_of_a_in_HSE06_MHz": -223, "axial_b_MHz": {"HSE06": 41.9, "DD-PBE0": 39.9, "r²SCAN": 36.9, "PBEsol": 35.1, "PBEsol on the mesh": 35.4}, "principal_values_in_HSE06_MHz": [-147, -145, -20.1], "axis_of_b_in_HSE06": "-0.01 0.01 1.00", "quadrupole_coupling_eQVzz/h_MHz": {"HSE06": -4.77, "DD-PBE0": -5.41, "r²SCAN": -5.72, "PBEsol": -6.73, "PBEsol on the mesh": -6.65}, "η_in_HSE06": 0.05}, {"nucleus": "³⁵Cl", "count": 1, "role": "the defect's own", "place_Å": "0.00 0.00 1.17", "from_the_nearest_atom_with_the_most_spin_Å": 2.35, "neighbours": "2 Si at 2.23 to 2.24 Å and 1 V at 2.35 Å", "spin_on_each_atom": {"HSE06": 0.03, "DD-PBE0": 0.037, "r²SCAN": 0.04, "PBEsol": 0.05, "PBEsol on the mesh": 0.05}, "spin_in_its_sphere_in_HSE06": {"s": -0.001, "p": -0.011, "d": 0.012}, "isotropic_a_MHz": {"HSE06": -2.86, "DD-PBE0": -1.86, "r²SCAN": -1.05, "PBEsol": 0.09, "PBEsol on the mesh": -0.26}, "axial_b_MHz": {"HSE06": -0.99, "DD-PBE0": -0.97, "r²SCAN": -0.67, "PBEsol": -1.02, "PBEsol on the mesh": -1.03}, "principal_values_in_HSE06_MHz": [-4.85, -2.37, -1.37], "axis_of_b_in_HSE06": "-0.06 0.03 1.00", "quadrupole_coupling_eQVzz/h_MHz": {"HSE06": 20.6, "DD-PBE0": 20.3, "r²SCAN": 20.1, "PBEsol": 19.2, "PBEsol on the mesh": 19.1}, "η_in_HSE06": 0.55}, {"nucleus": "²⁹Si", "count": 2, "place_Å": "0.00 -1.87 -3.13", "from_the_nearest_atom_with_the_most_spin_Å": 2.7, "neighbours": "4 C at 1.84 to 1.93 Å", "spin_on_each_atom": {"HSE06": 0.016, "DD-PBE0": 0.019, "r²SCAN": 0.018, "PBEsol": 0.025, "PBEsol on the mesh": 0.025}, "spin_in_its_sphere_in_HSE06": {"s": 0.004, "p": 0.001, "d": 0.005}, "isotropic_a_MHz": {"HSE06": -17.9, "DD-PBE0": -18.8, "r²SCAN": -18.6, "PBEsol": -21.2, "PBEsol on the mesh": -20.2}, "axial_b_MHz": {"HSE06": -0.81, "DD-PBE0": -0.79, "r²SCAN": -0.82, "PBEsol": -0.77, "PBEsol on the mesh": -0.78}, "principal_values_in_HSE06_MHz": [-19.5, -17.5, -16.8], "axis_of_b_in_HSE06": "0.01 -0.02 1.00"}, {"nucleus": "²⁹Si", "count": 1, "place_Å": "-1.61 0.93 -3.13", "from_the_nearest_atom_with_the_most_spin_Å": 2.7, "neighbours": "4 C at 1.85 to 1.93 Å", "spin_on_each_atom": {"HSE06": 0.016, "DD-PBE0": 0.019, "r²SCAN": 0.018, "PBEsol": 0.025, "PBEsol on the mesh": 0.025}, "spin_in_its_sphere_in_HSE06": {"s": 0.003, "d": 0.006}, "isotropic_a_MHz": {"HSE06": -16.7, "DD-PBE0": -17.6, "r²SCAN": -17.3, "PBEsol": -20.2, "PBEsol on the mesh": -19.4}, "axial_b_MHz": {"HSE06": -0.71, "DD-PBE0": -0.7, "r²SCAN": -0.73, "PBEsol": -0.68, "PBEsol on the mesh": -0.69}, "principal_values_in_HSE06_MHz": [-18.1, -16.3, -15.6], "axis_of_b_in_HSE06": "-0.02 0.01 1.00"}, {"nucleus": "¹³C", "count": 3, "place_Å": "0.00 -1.97 -1.29", "from_the_nearest_atom_with_the_most_spin_Å": 1.98, "neighbours": "3 Si at 1.84 Å and 1 V at 1.98 Å", "spin_on_each_atom": {"HSE06": -0.001, "DD-PBE0": 0.005, "r²SCAN": 0.003, "PBEsol": 0.017, "PBEsol on the mesh": 0.018}, "spin_in_its_sphere_in_HSE06": {"s": -0.003, "p": -0.015}, "isotropic_a_MHz": {"HSE06": -10.8, "DD-PBE0": -9.99, "r²SCAN": -9.13, "PBEsol": -8.72, "PBEsol on the mesh": -8.67}, "core's_part_of_a_in_HSE06_MHz": 1.39, "axial_b_MHz": {"HSE06": 1.53, "DD-PBE0": 1.57, "r²SCAN": 1.7, "PBEsol": 1.69, "PBEsol on the mesh": 1.71}, "principal_values_in_HSE06_MHz": [-13.0, -11.7, -7.76], "axis_of_b_in_HSE06": "-0.02 -0.14 0.99"}, {"nucleus": "²⁹Si", "count": 2, "place_Å": "-1.55 -2.71 -0.61", "from_the_nearest_atom_with_the_most_spin_Å": 3.17, "neighbours": "4 C at 1.84 to 1.90 Å", "spin_on_each_atom": {"HSE06": 0.005, "DD-PBE0": 0.007, "r²SCAN": 0.007, "PBEsol": 0.01, "PBEsol on the mesh": 0.01}, "spin_in_its_sphere_in_HSE06": {"s": 0.001, "p": 0.002}, "isotropic_a_MHz": {"HSE06": -6.36, "DD-PBE0": -6.65, "r²SCAN": -8.04, "PBEsol": -7.29, "PBEsol on the mesh": -7.35}, "axial_b_MHz": {"HSE06": -0.6, "DD-PBE0": -0.59, "r²SCAN": -0.61, "PBEsol": -0.58, "PBEsol on the mesh": -0.57}, "principal_values_in_HSE06_MHz": [-7.56, -6.02, -5.49], "axis_of_b_in_HSE06": "0.77 0.64 -0.02"}, {"nucleus": "²⁹Si", "count": 4, "place_Å": "1.54 -2.70 -0.60", "from_the_nearest_atom_with_the_most_spin_Å": 3.16, "neighbours": "4 C at 1.84 to 1.90 Å", "spin_on_each_atom": {"HSE06": 0.005, "DD-PBE0": 0.006, "r²SCAN": 0.007, "PBEsol": 0.009, "PBEsol on the mesh": 0.009}, "spin_in_its_sphere_in_HSE06": {"s": 0.001, "p": 0.002}, "isotropic_a_MHz": {"HSE06": -5.67, "DD-PBE0": -5.89, "r²SCAN": -7.11, "PBEsol": -6.45, "PBEsol on the mesh": -5.92}, "axial_b_MHz": {"HSE06": -0.55, "DD-PBE0": -0.54, "r²SCAN": -0.56, "PBEsol": -0.53, "PBEsol on the mesh": -0.53}, "principal_values_in_HSE06_MHz": [-6.77, -5.38, -4.87], "axis_of_b_in_HSE06": "0.77 -0.64 0.02"}, {"nucleus": "¹³C", "count": 4, "place_Å": "1.56 -2.69 -3.76", "from_the_nearest_atom_with_the_most_spin_Å": 4.04, "neighbours": "4 Si at 1.87 to 1.89 Å", "spin_on_each_atom": {"HSE06": 0.006, "DD-PBE0": 0.007, "r²SCAN": 0.007, "PBEsol": 0.008, "PBEsol on the mesh": 0.009}, "spin_in_its_sphere_in_HSE06": {"s": 0.001, "p": 0.003}, "isotropic_a_MHz": {"HSE06": 2.94, "DD-PBE0": 3.35, "r²SCAN": 3.87, "PBEsol": 4.57, "PBEsol on the mesh": 4.16}, "core's_part_of_a_in_HSE06_MHz": -0.23, "axial_b_MHz": {"HSE06": 0.48, "DD-PBE0": 0.5, "r²SCAN": 0.5, "PBEsol": 0.53, "PBEsol on the mesh": 0.56}, "principal_values_in_HSE06_MHz": [3.9, 2.53, 2.39], "axis_of_b_in_HSE06": "0.63 -0.51 -0.59"}], "agreement_between_methods": {"about": "Each is against HSE06. The overlap is 1 − Σ|s − s′|/Σ(|s| + |s′|) over all atoms, and is 1 where their spins are the same. The counts and the mean are over the shells above that have a principal value of 5 MHz or more in HSE06, and the mean is of the changes' sizes, in the principal value whose axis lies nearest to that of HSE06's largest.", "DD-PBE0": {"overlap_of_the_atoms'_spins": 0.97, "shells_with_the_same_sign_of_a": "6 of 6", "same_strongest_shell": true, "mean_change_in_the_largest_principal_value_percent": 4}, "r²SCAN": {"overlap_of_the_atoms'_spins": 0.96, "shells_with_the_same_sign_of_a": "6 of 6", "same_strongest_shell": true, "mean_change_in_the_largest_principal_value_percent": 17}, "PBEsol": {"overlap_of_the_atoms'_spins": 0.89, "shells_with_the_same_sign_of_a": "6 of 6", "same_strongest_shell": true, "mean_change_in_the_largest_principal_value_percent": 14}}, "host_crystal": {"space_group": "P6_3mc", "primitive_cell_Å": ["3.0779 0.0000 0.0000", "-1.5390 2.6655 0.0000", "0.0000 0.0000 10.0772"], "supercell_matrix": [[0, 4, 0], [2, -1, -1], [-5, -2, 0]], "nearest_image_Å": 12.3}, "run_times": ["a rough start in PBEsol or PBEsol+U, an HSE06 relaxation, and the couplings in HSE06 and then in the three other methods, and in PBEsol on a mesh, in VASP (160 atoms): 4,416 s on 16 vCPUs (AMD EPYC).", "a rough start in PBEsol or PBEsol+U and an HSE06 relaxation of the other state, in VASP (160 atoms): 2,875 s on 16 vCPUs (AMD EPYC)."]}